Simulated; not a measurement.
{"formula": "NaBaAgH4", "space_group": "P3m1", "property": "orbital make-up of the electronic states", "method": {"name": "r²SCAN, with Löwdin's projections of the states", "program": "our DFT code", "known_error": "In our tests on 61 crystals, our DFT code and VASP agreed within 0.05 eV on a centre and 1 point on a share nine times in ten, but another choice of orbitals often changes a share by 10 to 60% of itself, and typically moves a centre by 0.1 eV, or by 0.3 for an early metal's d and 0.7 for a metal's p."}, "notes": ["Our DFT code projects the states on free atoms' orbitals, made orthogonal by Löwdin's method, and our own script averages over energy, so counts and shares are approximate.", "A shell's centre is the mean energy of the middle 80% of its filled states, over all its element's atoms, and its marks are the means around their 10% and 90% points. Its count includes its share of the bonds, so a formally empty shell has one too.", "Energies are from the valence-band top, and states are counted down to −12 eV, or −17 for Ba 5p. A shell may have gaps between its marks, so its centre is a mean and needn't be a level. Weight in a distant band can pull a mark far out, and the centre too.", "The shares of the highest filled and the lowest empty state are means over any states that are degenerate with them. Those within 0.3 eV can differ, since a flatter band nearby can outweigh that state.", "The rest of the states lies in shells that aren't named, such as most elements' outer s, or in no orbital, as between the atoms. Most metals' empty p shells aren't projected on, so their neighbours' counts and shares take in part of that weight.", "The empty d shell of Ba is projected on for the shares, and not for the counts.", "The d shell of Ba is wide enough to take in part of the neighbours' states, so its weight in the filled states can be too high.", "These states are calculated without spin–orbit coupling, which would split Ba 5p.", "The remaining notes are on the crystal's structure and ground state.", "The gap in r²SCAN is typically 20 to 30% too narrow, by our tests."], "structure": {"cell": {"a": 5.72, "c": 7.674}, "sites": [["Na", "1a", 0, 0, 0], ["Na", "1b", "1/3", "2/3", 0.1896], ["Ba", "1a", 0, 0, 0.4818], ["Ba", "1c", "2/3", "1/3", 0.8479], ["Ag", "1b", "1/3", "2/3", 0.7128], ["Ag", "1c", "2/3", "1/3", 0.2794], ["H", "1b", "1/3", "2/3", 0.4818], ["H", "1c", "2/3", "1/3", 0.5099], ["H", "3d", 0.1619, 0.8381, 0.7973], ["H", "3d", 0.8318, 0.1682, 0.1794]], "relaxed_in": "r²SCAN", "starting_structure": "a calculated one, made by putting other elements into a structure from the Materials Project or the Crystallography Open Database and relaxing it with the learned potential PET-OMat"}, "values": {"filled_shells": {"Ba 5p": {"electrons_per_atom": 6.0, "centre_eV": -12.74, "lower_mark_eV": -12.9, "upper_mark_eV": -12.6}, "Ag 4d": {"electrons_per_atom": 9.8, "centre_eV": -3.69, "lower_mark_eV": -4.7, "upper_mark_eV": -1.2}, "H 1s": {"electrons_per_atom": 1.5, "centre_eV": -2.56, "lower_mark_eV": -4.8, "upper_mark_eV": -0.4}}, "shares_within_0.3_eV_of_the_valence_band_top_percent": {"H 1s": 60, "Ag 4d": 24, "Ba 5d": 10, "the rest": 6}, "shares_within_0.3_eV_of_the_conduction_band_bottom_percent": {"Ba 5d": 70, "H 1s": 7, "Ag 4d": 2, "the rest": 21}, "shares_of_the_highest_filled_state_percent": {"H 1s": 67, "Ag 4d": 23, "Ba 5d": 3, "the rest": 7}, "shares_of_the_lowest_empty_state_percent": {"Ba 5d": 55, "H 1s": 10, "Ag 4d": 3, "the rest": 32}}, "ground_state": {"method": "r²SCAN", "program": "our DFT code", "energy_above_hull_meV_per_atom": 36, "magnetic_order": "none"}, "notes_on_the_results": {"notes": ["The highest energy at which Ba 5p holds most of the states is −12.58 eV, and the next band begins 6.95 eV above that."]}, "run_times": {"this_property": ["Our DFT code, r²SCAN single point with density of states, 2 runs (14 atoms, 100 k-points, 968-point k-mesh for the density of states): 18 to 19 s each on 16 vCPUs (Intel Xeon).", "Of these, the runs added for the analysis of the shells (methods run: r²SCAN) used 5.1 vCPU-minutes.", "Of these, the runs added for the analysis of the band edges (methods run: r²SCAN) used 4.8 vCPU-minutes.", "A calculation may also rest on runs that weren't added for it."]}}